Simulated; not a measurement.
{"formula": "TlYVCl6", "space_group": "P-31c", "property": "refractive index and optical absorption", "method": {"name": "r²SCAN+U+rVV10 by independent particles, moved to HSE06's gap, without excitons, local fields, phonons or spin–orbit coupling", "program": "dft", "known_error": "We have no test on magnets, and in our tests on 54 other crystals with direct gaps over 1.2 eV, it missed the refractive index measured below the gap by 3% on average."}, "notes": ["In a magnet one shift for all transitions is crude, and those within an ion's own shell, which colour many such crystals, are missing. If p, d or f levels of Tl form a band edge, spin–orbit coupling mixes them, which can brighten a weak or forbidden transition, though not one that parity forbids.", "Spin–orbit coupling, which is left out, narrows the band gap by an estimated 0.27 eV, and may move the onsets by as much.", "The onsets share the error of HSE06's gap. In our tests on 44 magnetic insulators of 3d metals, HSE06 missed the measured gap, mostly an edge of absorption, by 0.7 eV on average, and was usually too wide.", "Coordinates of k are in the reciprocal axes of the conventional cell.", "The remaining notes are on the crystal's structure and ground state.", "In our tests on five chlorides and bromides, the gap in r²SCAN with a U was up to 1.5 eV too narrow.", "With spin–orbit coupling a gap in r²SCAN+U+rVV10 is usually too narrow, so it needn't be nearer the real one than the gap without.", "r²SCAN+U+rVV10 can choose the wrong magnetic order, or give one to a crystal that really has none."], "caution": "The crystal's structure or ground state is in some doubt; see the notes after the results.", "structure": {"cell": {"a": 6.65, "c": 13.768}, "sites": [["Tl", "2b", 0, 0, 0], ["Y", "2c", "1/3", "2/3", 0.25], ["V", "2d", "2/3", "1/3", 0.25], ["Cl", "12i", 0.0156, 0.3767, 0.6432]], "relaxed_in": "r²SCAN+U+rVV10 (U = 1 eV on V)", "starting_structure": "a calculated one from the Alexandria database"}, "values": {"refractive_index_at_long_wavelengths": 1.8, "electronic_permittivity": 3.23, "refractive_index_at_589_nm": 1.83, "birefringence_at_long_wavelengths": 0.001, "birefringence_at_589_nm": 0.001, "abbe_number": 30, "onset_of_direct_absorption_at_1_per_μm_eV": 4.08, "onset_above_band_gap_eV": 0.06, "onset_of_direct_absorption_at_10_per_μm_eV": 5.92, "direct_absorption_at_589_nm_per_μm": 0, "efficiency_of_an_ideal_solar_cell_0.5_μm_thick_by_direct_absorption_percent": 0.0}, "ground_state": {"method": "r²SCAN+U+rVV10", "program": "dft", "energy_above_hull_meV_per_atom": 41, "magnetic_order": "antiferromagnetic", "kind_of_order_is_decided_in_this_method": false}, "notes_on_the_results": {"notes": ["Every transition is moved up by 0.87 eV, which makes the least direct gap 4.02 eV, as in HSE06. That is also its band gap, to within 0.02 eV.", "The transition across r²SCAN+U+rVV10's least direct gap, at a point near k = (0.33, 0.33, 0.5), is forbidden or nearly so: its Kane energy 2|p|²/m is under 0.01 eV. The first transition at that point whose mean Kane energy is 1 eV or more lies 2.07 eV higher.", "The polarisations' onsets lie close together: their spread, from where one reaches 1 per μm to where all do, is 0.02 eV.", "Up to 11 eV, the mean ε₂, smoothed by 0.1 eV, has 5 peaks, of which the lowest in energy and the most prominent are 0.52 at 4.3 eV, 2.3 at 6.1 eV, 5.3 at 7.1 eV and 3.5 at 9.2 eV.", "The remaining notes are on the crystal's structure and ground state.", "The magnetic order is undecided, since the lowest states are too close to rank with confidence.", "The gap depends on the order: in r²SCAN+U+rVV10 and on the same k-points, another state, with a net moment of 3.0 μB per formula unit, has a gap that is 0.12 eV narrower."]}, "run_times": {"this_property": ["HSE06 single point with band energies (18 atoms, 12 k-points, bands at 5 k-points, spin-polarised): 2.5 min on 16 vCPUs (Intel Xeon).", "r²SCAN+U+rVV10 single point with independent-particle optics (18 atoms, 108 k-points, 192 bands, k·p interpolation between the k-points, spin-polarised): 2.3 min on 16 vCPUs (Intel Xeon).", "r²SCAN+U+rVV10 single point with independent-particle optics (18 atoms, 108 k-points, 1 k-point for the optics, 60 empty bands, spin-polarised): 72 s on 16 vCPUs (Intel Xeon).", "Together these used 97 vCPU-minutes."]}}